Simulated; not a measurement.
{"formula": "ZrPd12In3", "space_group": "P4/mmm", "property": "plasma frequency and Fermi velocity", "method": {"name": "r²SCAN", "program": "The DFT code and BoltzTraP2 26.3.1", "known_error": "In our tests on 28 metals, its plasma frequencies missed the measured ones by 13% in the median and were mostly too high, most of all in the magnets Fe and FeSn, at 1.7 and 2.6 times the measured."}, "notes": ["BoltzTraP2 interpolated the bands from 207 irreducible k-points. The sums over the Fermi surface are at 300 K, without spin–orbit coupling. The plasma frequency is Drude's, unscreened. All electrons are taken to have one mean free path λ, which isn't calculated. Correlations that make electrons heavier are left out."], "values": {"plasma_frequency_eV": 3.46, "rms_fermi_velocity_1e5_m_per_s": 3.57, "resistivity_times_mean_free_path_1e-16_ohm_m2": 17.5, "lowest_plasma_frequency_eV": 2.02, "highest_plasma_frequency_eV": 3.99, "resistivity_times_mean_free_path_along_best_axis_1e-16_ohm_m2": 14.1, "resistivity_times_mean_free_path_along_worst_axis_1e-16_ohm_m2": 33.9}, "structure": {"cell": {"a": 3.996, "c": 16.032}, "sites": [["Zr", "1a", 0, 0, 0], ["Pd", "1c", 0.5, 0.5, 0], ["Pd", "1d", 0.5, 0.5, 0.5], ["Pd", "2h", 0.5, 0.5, 0.2479], ["Pd", "4i", 0, 0.5, 0.1229], ["Pd", "4i", 0, 0.5, 0.3747], ["In", "1b", 0, 0, 0.5], ["In", "2g", 0, 0, 0.2518]], "relaxed_in": "r²SCAN", "starting_structure": "a calculated one from the Alexandria database"}, "ground_state": {"method": "r²SCAN", "program": "dft", "energy_above_hull_meV_per_atom": 17, "magnetic_order": "none"}, "notes_on_the_results": {"notes": ["The plasma frequency is 3.99 eV in the ab plane and 2.02 along c, with a root mean square of 3.46. On their own k-mesh, these sums have 0.58 states per eV and atom at the Fermi level.", "The resistivity times λ is 14.1 × 10⁻¹⁶ Ω m² in the ab plane and 33.9 along c, with a harmonic mean of 17.5."]}, "run_times": {"this_property": ["r²SCAN single point with band energies, 5 runs (16 atoms, 196 k-points): from 14 s (bands at 40 k-points) to 60 s (bands at 320 k-points) on 16 vCPUs, summing to 3.0 min.", "BoltzTraP2, band interpolation and Boltzmann transport, 3 runs (16 atoms): from 6 s (12 bands, 40 irreducible k-points) to 7 s (12 bands, 207 irreducible k-points) on 4 vCPUs (AMD EPYC), summing to 20 s.", "Together these used 49 vCPU-minutes."]}}